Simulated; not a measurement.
{"molecule": "PdCl2(cod)", "what": "The cross section and rate for the ionisation of dichloro(1,5-cyclooctadiene)palladium by electrons, with its polarisability, in the gas", "formula": "C8H12Cl2Pd", "ligands": {"cod": "1,5-cyclooctadiene"}, "about": "Each species is calculated as one molecule in vacuum, in its lowest form found. Molecules are chosen to fill series, and some have never been made.", "series": ["The ions of MCl2(cod), in the gas", "The ions of PdCl2L (L neutral), in the gas"], "method": {"structure": "The lowest form found of the neutral, a singlet, from starts that the learned potential OrbMol-v2 proposed. It was relaxed in ωB97X-D3(BJ), in PySCF.", "cross_section": "The binary-encounter-Bethe (BEB) model of Kim and Rudd (Phys. Rev. A 50, 3954), a formula with no fitted constant, on the binding and kinetic energies of Hartree–Fock orbitals from PySCF 2.15.1. Those are in def2-TZVP. The level with the largest share (46%) of the orbital that ωB97X-D3(BJ)'s ion lacks is moved to ωB97M-V's vertical ionisation energy, as is any that lies above that, and the others keep Hartree–Fock's energies, which are often too deep. The rates depend strongly on those levels, so they're rougher than the peak. It's the total over all the ions that a collision gives, but leaves out excitation followed by autoionisation. Orbitals of like energies are listed together. Atoms beyond Ne have that basis uncontracted, and SBKJC core potentials, after Huo and Kim (Chem. Phys. Lett. 319, 576). Ionisation from those cores is left out.", "on_G₀W₀'s_levels": "The same sum, on ωB97X-D3(BJ)'s orbitals in that basis, with their binding energies from PySCF's G₀W₀ (density-fitted, by analytic continuation), and with no level moved. Each estimates a band of the photoelectron spectrum, without spin–orbit coupling, though beyond about 20 eV a real band often breaks up into satellites. Levels that DFT puts deeper than 40 eV only keep DFT's energies, and are marked so. A level's make-up is Löwdin's, in the free atoms' orbitals.", "dipole_and_polarisability": "ωB97M-V without its VV10 term, in PySCF, with all electrons in x2c-TZVPPall and diffuse functions. The polarisability is the electronic part alone, from the dipole in small static fields."}, "checks_against_measurements": ["On 1 measured peak cross section of a transition metal's compound, BEB on Hartree–Fock's levels is off by 0.30 Å² (2.0%), but that is too few to judge. BEB on G₀W₀'s levels is off by 9.7%.", "The rates, and the cross sections away from the peak, aren't checked.", "On 23 measured first photoelectron bands of transition metals' compounds (mostly closed shells), G₀W₀ is off by a mean of 0.25 eV (2.6%) and at most 0.7 eV, which passes the limit of 5% that was set beforehand. Their deeper levels aren't checked.", "On 16 measured polarisabilities (of hydrides, halides, three metallocenes and OsO4), ωB97M-V is off by a mean of 0.31 Å³ (3.6%), which passes the limit of 6% that was set beforehand, as do its trends. It had no case like this one, so this counts as unchecked."], "vertical_ionisation_energy_eV": {"ωB97M-V": 9.1, "PBE0-D3(BJ)": 8.79, "r²SCAN-D4": 8.59, "B2GP-PLYP-D3(BJ)": 9.08}, "Hartree–Fock_orbitals_[binding_eV,kinetic_eV,electrons]": [[9.9, 26.0, 2], [10.1, 30.5, 4, "moved to the ionisation energy"], [10.6, 28.6, 2], [11.2, 30.4, 2], [11.4, 26.9, 2], [11.9, 44.0, 2], [13.0, 39.6, 2], [13.8, 43.9, 2], [13.9, 35.2, 2], [14.2, 73.2, 2], [14.3, 64.0, 4], [14.8, 37.0, 2], [15.0, 46.5, 4], [15.6, 33.6, 2], [16.0, 46.2, 2], [17.0, 37.1, 2], [17.3, 28.8, 4], [18.5, 28.9, 4], [19.8, 30.5, 2], [20.6, 29.2, 2], [21.8, 36.0, 2], [23.7, 36.9, 2], [26.2, 37.6, 2], [26.8, 29.0, 2], [26.9, 15.7, 2], [27.5, 24.5, 2], [30.1, 38.5, 4], [32.1, 35.7, 2], [71.1, 70.7, 6], [110.6, 44.9, 2], [307.1, 435.9, 16]], "BEB_cross_section_Å²": {"10 eV": 0.325, "12 eV": 1.67, "15 eV": 4.55, "20 eV": 10.5, "30 eV": 19.4, "50 eV": 27.3, "70 eV": 29.0, "100 eV": 28.4, "200 eV": 22.8, "500 eV": 13.5, "1000 eV": 8.19}, "its_peak": {"eV": 76, "Å²": 29.1}, "BEB_rate_coefficient_for_Maxwellian_electrons_m³_per_s": {"kT = 2 eV": {"value": 8.5e-16, "with_the_methods'_highest_and_lowest_ionisation_energies": [8.5e-16, 1e-15]}, "kT = 3 eV": {"value": 6.4e-15, "with_the_methods'_highest_and_lowest_ionisation_energies": [6.4e-15, 7.2e-15]}, "kT = 5 eV": {"value": 3.9e-14, "with_the_methods'_highest_and_lowest_ionisation_energies": [3.9e-14, 4.2e-14]}, "kT = 10 eV": {"value": 2e-13, "with_the_methods'_highest_and_lowest_ionisation_energies": [2e-13, 2.1e-13]}}, "on_G₀W₀'s_levels": {"G₀W₀_levels_[binding_eV,kinetic_eV,electrons,make-up]": [[9.3, 26.3, 2, "91% Cl 3p"], [9.3, 36.0, 4, "82% Cl 3p"], [9.7, 34.2, 2, "80% Cl 3p"], [10.0, 46.7, 2, "58% Cl 3p, 34% Pd 4d"], [10.5, 48.4, 2, "53% C 2p, 30% Pd 4d"], [10.7, 28.5, 2, "50% Cl 3p, 43% C 2p"], [11.4, 64.9, 4, "70% Pd 4d"], [12.3, 37.4, 2, "46% C 2p, 33% H 1s"], [12.3, 49.3, 4, "37% Pd 4d, 30% C 2p"], [12.3, 51.2, 2, "39% C 2p, 36% Pd 4d"], [12.7, 38.0, 2, "69% C 2p"], [13.7, 32.1, 2, "60% C 2p, 35% H 1s"], [13.7, 40.3, 2, "56% C 2p"], [14.1, 36.5, 4, "61% C 2p"], [15.2, 36.1, 2, "85% C 2p"], [15.5, 29.8, 2, "70% C 2p, 23% H 1s"], [15.9, 28.5, 2, "68% C 2p, 26% H 1s"], [16.6, 29.2, 4, "68% C 2p, 23% H 1s"], [17.7, 30.3, 2, "53% C 2p, 27% H 1s"], [18.5, 27.6, 2, "57% C 2p, 26% H 1s"], [19.3, 36.6, 2, "47% C 2p, 28% C 2s"], [20.8, 37.8, 2, "43% C 2p, 31% C 2s"], [22.6, 16.2, 2, "94% Cl 3s"], [22.7, 38.5, 2, "45% C 2s, 33% C 2p"], [23.0, 33.7, 2, "34% C 2s, 27% Cl 3s"], [23.3, 20.8, 2, "62% Cl 3s"], [25.7, 39.4, 4, "64% C 2s"], [27.2, 36.1, 2, "68% C 2s"], [62.1, 71.1, 6, "99% Pd 4p", "DFT's"], [97.5, 45.5, 2, "98% Pd 4s", "DFT's"], [280.9, 435.5, 16, "99% C 1s", "DFT's"]], "BEB_cross_section_Å²": {"10 eV": 0.377, "12 eV": 2.19, "15 eV": 6.25, "20 eV": 13.5, "30 eV": 24.0, "50 eV": 32.4, "70 eV": 34.1, "100 eV": 33.1, "200 eV": 26.2, "500 eV": 15.3, "1000 eV": 9.29}, "its_peak": {"eV": 72, "Å²": 34.1}, "BEB_rate_coefficient_for_Maxwellian_electrons_m³_per_s": {"kT = 2 eV": 1.1e-15, "kT = 3 eV": 8.4e-15, "kT = 5 eV": 5.1e-14, "kT = 10 eV": 2.5e-13}, "agreement": "Its first level, at 9.26 eV, is 1% above ωB97M-V's vertical ionisation energy without its spin–orbit shift. Its peak is 17% above that on Hartree–Fock's levels, and its rate at kT = 3 eV is 31% above theirs."}, "in_ωB97M-V": {"dipole_moment_D": 9.41, "mean_polarisability_Å³": 23.1}, "atoms_in_ωB97X-D3(BJ)_Å": "Pd 0.000 0.000 0.000; Cl 2.249 -0.030 0.291; Cl -0.013 2.262 -0.158; C -0.898 -2.217 -1.779; C -2.226 -1.476 -1.545; C -2.045 -0.140 -0.845; C -2.133 0.065 0.519; C -2.322 -0.989 1.586; C -1.571 -2.305 1.318; C -0.195 -2.091 0.711; C 0.091 -2.098 -0.641; H -1.082 -3.285 -1.994; H -0.410 -1.806 -2.675; H -2.704 -1.294 -2.518; H -2.929 -2.097 -0.974; H -2.065 0.757 -1.472; H -2.238 1.102 0.852; H -1.964 -0.558 2.533; H -3.401 -1.180 1.726; H -2.158 -2.970 0.671; H -1.447 -2.841 2.271; H 0.663 -2.153 1.388; H 1.146 -2.189 -0.918", "run_times": ["ωB97X-D3(BJ) relaxations of a neutral species, with its vibrations, and its single points in four functionals and with spin–orbit coupling, and its ions at that structure, its Hartree–Fock orbitals and its dipole in small fields, in PySCF (23 atoms): 2,013 s on 16 vCPUs (AMD EPYC).", "ωB97X-D3(BJ) single points of a neutral and its cation, with the neutral's Hartree–Fock orbitals and G0W0 levels, in PySCF (23 atoms): 594 s on 16 vCPUs (Intel Xeon)."]}